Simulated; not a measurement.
{"formula": "KCuAlF6", "space_group": "Pnma", "property": "dielectric response", "method": {"name": "r²SCAN finite displacements for the vibrations and the Born charges, by forces and Berry phases, and HSE06 perturbation theory for the electronic permittivity, at 0 K, in its magnetic order", "program": "dft", "known_error": "In our tests of this method on magnetic insulators in which HSE06 gave a value, most of them with a U, the electronic permittivity was typically 5% from the measured one (12 crystals, whose mean errors reached 10%), and the static one typically 7% (15, many measured at room temperature, whose mean errors reached 21%)."}, "notes": ["Perturbation theory here doesn't take r²SCAN with spin, so the electronic permittivity is HSE06's, on the same structure.", "The indices and the reflectance, at normal incidence, hold well below the gap and above the vibrations, and the polarisability is by Clausius and Mossotti's relation. A single permittivity is a mean over directions, and the single index and the reflectance follow from the mean electronic permittivity. The principal indices are listed lowest first, and the birefringence is their spread.", "Tensors have x along a and y in the plane of a and b, and a Born tensor is that of the atom at its site's listed position, with a row for each direction of the field. An element's sites are numbered in the structure's order.", "The listed frequencies are harmonic, at Γ and transverse, with each degenerate set given once. Stability away from Γ wasn't calculated.", "The remaining notes are on the crystal's structure and ground state.", "r²SCAN can choose the wrong magnetic order, or give one to a crystal that really has none."], "caution": "Some of these results are doubtful; see the notes after them.", "values": {"static_permittivity": 7.24, "electronic_permittivity": 2.05, "ionic_permittivity": 5.19, "refractive_index": 1.43, "principal_refractive_indices": [1.424, 1.425, 1.448], "birefringence": 0.023, "reflectance_below_the_gap": 0.032, "electronic_polarisability_Å3_per_formula_unit": 7.04, "static_permittivity_tensor": [[6.78, 0, 0], [0, 7.85, 0], [0, 0, 7.1]], "electronic_permittivity_tensor": [[2.1, 0, 0], [0, 2.03, 0], [0, 0, 2.03]], "born_charges_e": [{"site": "K", "mean": 1.21, "tensor": [[1.17, 0, 0.04], [0, 1.23, 0], [0.05, 0, 1.22]]}, {"site": "Cu", "mean": 2.13, "tensor": [[2.36, 0, 0.24], [0, 2.01, 0], [-0.05, 0, 2.01]]}, {"site": "Al", "mean": 2.92, "tensor": [[2.86, -0.07, -0.08], [0.02, 2.94, -0.43], [0.12, -0.17, 2.96]]}, {"site": "F1", "mean": -1.08, "tensor": [[-0.8, 0, 0.03], [0, -1.58, 0], [-0.01, 0, -0.85]]}, {"site": "F2", "mean": -0.98, "tensor": [[-1.66, 0, -0.08], [0, -0.52, 0], [-0.02, 0, -0.76]]}, {"site": "F3", "mean": -1.06, "tensor": [[-0.85, 0.07, 0.2], [0.08, -1.1, -0.22], [0.2, -0.18, -1.22]]}, {"site": "F4", "mean": -1.04, "tensor": [[-1.12, -0.14, -0.21], [-0.13, -0.94, -0.23], [-0.26, -0.23, -1.07]]}], "infrared_active_frequencies_cm-1": [82, 83, 85, 106, 117, 121, 135, 140, 144, 145, 152, 157, 182, 200, 230, 237, 238, 238, 244, 248, 272, 277, 308, 310, 327, 340, 351, 368, 394, 396, 419, 420, 439, 512, 550, 576, 579, 588, 597, 607, 615, 622, 653, 683], "permittivity_that_each_adds": [0.68, 0.29, 1.04, 0.05, 0.0, 0.47, 0.06, 0.16, 0.25, 0.12, 0.07, 0.22, 0.0, 0.37, 0.02, 0.15, 0.0, 0.03, 0.01, 0.01, 0.02, 0.01, 0.0, 0.03, 0.2, 0.01, 0.01, 0.23, 0.02, 0.0, 0.01, 0.02, 0.03, 0.0, 0.16, 0.02, 0.04, 0.02, 0.15, 0.1, 0.05, 0.04, 0.0, 0.01], "other_optical_frequencies_cm-1": [6, 71, 72, 74, 78, 81, 86, 98, 98, 101, 112, 116, 123, 126, 129, 130, 132, 148, 153, 158, 159, 168, 183, 183, 186, 200, 206, 214, 234, 243, 253, 271, 275, 290, 325, 326, 327, 332, 337, 353, 358, 363, 366, 373, 381, 390, 398, 418, 424, 433, 457, 459, 530, 542, 549, 560, 574, 610, 618, 622, 624], "highest_polar_longitudinal_frequency_cm-1": 715}, "structure": {"cell": {"a": 6.632, "b": 7.039, "c": 9.739}, "sites": [["K", "4c", 0.0141, 0.25, 0.3814], ["Cu", "4c", 0.1839, 0.25, 0.7382], ["Al", "4a", 0, 0, 0], ["F", "4c", 0.0679, 0.25, 0.0135], ["F", "4c", 0.4252, 0.25, 0.8379], ["F", "8d", 0.1139, 0.5092, 0.8322], ["F", "8d", 0.2387, 0.5574, 0.0751]], "relaxed_in": "r²SCAN", "starting_structure": "a calculated one from the Materials Project"}, "ground_state": {"method": "r²SCAN", "program": "dft", "energy_above_hull_meV_per_atom": 0, "magnetic_order": "antiferromagnetic"}, "notes_on_the_results": {"notes": ["Of the 5.19 that the ions add to the mean permittivity, 1.04 comes from the vibration at 85 cm⁻¹ (kinetic energy 81% K and 13% F), 0.68 from that at 82 cm⁻¹ (83% K and 10% Cu) and 0.47 from that at 121 cm⁻¹ (77% K and 19% F). The polar vibrations' mean frequency, weighted by what each adds and taken over inverse squares, is 116 cm⁻¹.", "The lowest optical vibration's kinetic energy is 78% F and 20% Al, and the highest one's 58% Al and 42% F.", "The lowest frequency is too near zero to tell whether the crystal would distort, since for such a vibration a real one under 20 cm⁻¹ can't be told from an imaginary one.", "Where the gap without exact exchange is narrow or closed, as it is here, HSE06's electronic permittivity can be far off.", "The structure's symmetry forbids piezoelectricity.", "For comparison, the crystal was relaxed again and calculated wholly in PBEsol, with a U of 7 eV on Cu. Its volume there is 1.3% larger. Its gap on the k-mesh is then 3.32 eV. That gives a mean electronic permittivity of 2.22 and a static one of 8.74, with the lowest vibration at 21 cm⁻¹. That relaxation, and any run in PBEsol with phonons or Berry phases, count in this record's times, but not in its values.", "The remaining notes are on the crystal's structure and ground state.", "Without a U, the gap in r²SCAN of a compound with moments on an open d shell can be several times too narrow."]}, "run_times": {"this_property": ["r²SCAN finite-difference Γ-point phonons with their ground state (36 atoms, 72 k-points, spin-polarised): 42 min on 16 vCPUs (Intel Xeon).", "r²SCAN single point with Berry-phase polarisation, 32 runs (36 atoms, 144 k-points, spin-polarised): 29 s to 4.7 min each on 16 vCPUs, summing to 67 min.", "HSE06 single point (36 atoms, 24 k-points, spin-polarised): 4.2 min on 16 vCPUs (Intel Xeon).", "HSE06 DFPT permittivity and Born charges with their ground state (36 atoms, 24 k-points, further k-points of its own for the field's response, spin-polarised): 31 min on 32 vCPUs (Intel Xeon).", "PBEsol+U single point, 2 runs (36 atoms, 24 k-points, spin-polarised): 38 to 52 s each on 4 vCPUs (AMD EPYC).", "PBEsol+U single point (36 atoms, 90 k-points, spin-polarised): 31 s on 16 vCPUs (AMD EPYC).", "PBEsol+U search for the lowest filling of the orbitals (36 atoms, 8 k-points, spin-polarised, light settings): 2.1 min on 4 vCPUs (AMD EPYC).", "PBEsol+U relaxation (36 atoms, 24 k-points, spin-polarised, 6 steps): 32 s on 16 vCPUs (AMD EPYC).", "PBEsol+U single point with band energies, 3 runs (36 atoms, 90 k-points, spin-polarised): from 41 s (bands at 13 k-points) to 61 s (bands at 57 k-points) on 16 vCPUs (AMD EPYC), summing to 2.4 min.", "PBEsol+U DFPT Γ-point phonons, permittivity and Born charges with their ground state (36 atoms, 24 k-points, further k-points of its own for the field's response, spin-polarised): 7.6 min on 16 vCPUs (Intel Xeon).", "Together these used 50 vCPU-hours."]}}